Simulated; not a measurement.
{"formula": "Ta6Fe7", "space_group": "R-3m", "property": "magnetic moments under pressure", "method": {"name": "r²SCAN, from cells of slightly less and more volume with the shape and atoms relaxed, at 0 K", "program": "dft", "known_error": "In our tests of r²SCAN on three strongly magnetic metals, the net moment's fall with pressure was within 12% of the measured one in two of them, but three times too small in YFe₂, and in 29 crystals whose d ln m/d ln V was 1 or more, another meta-GGA found no magnetic order in half, and typically differed by a factor of two in the rest."}, "notes": ["The values leave out spin–orbit coupling.", "The remaining notes are on the crystal's structure and ground state.", "r²SCAN can give a metal moments that are too large, or that the real one lacks, and can choose the wrong order."], "values": {"log_moment_slope_with_log_volume": 1.51, "hydrostatic_bulk_modulus_GPa": 193}, "structure": {"cell": {"a": 4.891, "c": 26.875}, "sites": [["Ta", "6c", 0, 0, 0.1678], ["Ta", "6c", 0, 0, 0.3482], ["Ta", "6c", 0, 0, 0.452], ["Fe", "3a", 0, 0, 0], ["Fe", "18h", 0.1674, 0.8326, 0.9254]], "relaxed_in": "r²SCAN", "starting_structure": "a calculated one from the Materials Project"}, "ground_state": {"method": "r²SCAN", "program": "dft", "energy_above_hull_meV_per_atom": 0, "magnetic_order": "antiferromagnetic"}, "notes_on_the_results": {"notes": ["With 2% less and more volume (steps of 0.02 in ln V), and the shape and atoms relaxed, in the same magnetic order, the pressure changes by +4.00 and −3.71 GPa, which is a bulk modulus of 193 GPa. Each 1% of volume changes a by 0.32% and c by 0.36%.", "The integral of the spin density's size, which is 1.48 μB per atom, changes by −3.11% when squeezed and by +2.92% when stretched, so d ln m/d ln V is 1.51."]}, "run_times": {"this_property": ["r²SCAN relaxation in a fixed cell, 5 runs (26 atoms, 256 k-points, spin-polarised): from 53 s (3 steps) to 90 s (4 steps) on 16 vCPUs (AMD EPYC), summing to 5.5 min."]}}